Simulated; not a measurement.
{"formula": "Rb3V2Br9", "space_group": "P6_3/mmc", "property": "surface energy and band edges", "of": {"face": "(1 0 -1 1)", "termination": "Br, with Rb at 1.01 Å beneath it as cut"}, "method": {"name": "r²SCAN+U+rVV10 (U = 1 eV on V) on a slab, with HSE06 for the band edges that are marked so", "program": "dft", "known_error": "Magnets with a gap are untested, and on ten faces of other crystals ionisation energies were on average 0.8 eV too low in r²SCAN and 0.4 eV off in HSE06, and up to 1.7 and 1.1 too low. No slab in those tests had a U."}, "notes": ["The slab was started in the crystal's magnetic order, and no other was tried at the face.", "The band edges are the crystal's own, and leave out the face's states in the gap.", "The moments are sizes, for each element's outermost atoms, however deep those lie. Each is within a sphere whose radius is about 0.4 of its atom's shortest bond, so a change in that bond at the face changes the value by that alone.", "The cut isn't flat, but goes round some atoms.", "The cut breaks 18.1 Rb–Br (3.68 to 3.94 Å) bonds per nm², for the two new faces together.", "The slab is bare and stoichiometric. A learned potential (PET-OMat) chose its cut and starting positions, from which r²SCAN+U+rVV10 relaxed it, with its middle held. A reconstruction may have been missed.", "The remaining notes are on the crystal's structure and ground state.", "In our tests on five chlorides and bromides, the gap in r²SCAN with a U was up to 1.5 eV too narrow.", "r²SCAN+U+rVV10 can choose the wrong magnetic order, or give one to a crystal that really has none."], "caution": "Some of these results are doubtful; see the notes after them.", "values": {"surface_energy_J_per_m2": 0.23, "ionisation_energy_eV": 5.81, "electron_affinity_eV": 4.88, "ionisation_energy_hse06_eV": 6.52, "electron_affinity_hse06_eV": 4.38, "gap_at_face_eV": 0.79, "filled_surface_states_above_valence_top_eV": 0.13, "tensile_surface_stress_averaged_over_directions_N_per_m": -0.1, "outer_atoms_move_out_from_slab_middle_A": {"Br": -0.03}, "moment_within_spheres_of_topmost_atoms_μB": {"V": 1.8}, "their_moment_within_spheres_in_the_crystal_μB": {"V": 1.81}}, "structure": {"cell": {"a": 7.358, "c": 18.409}, "sites": [["Rb", "2b", 0, 0, 0.25], ["Rb", "4f", "1/3", "2/3", 0.0733], ["V", "4f", "1/3", "2/3", 0.6572], ["Br", "6h", 0.5072, 0.0144, 0.25], ["Br", "12k", 0.1688, 0.3376, 0.5874]], "relaxed_in": "r²SCAN+U+rVV10 (U = 1 eV on V)", "starting_structure": "a calculated one from the Materials Project", "slab": {"atoms": 84, "thickness_A": 18.1, "surface_cell": {"a": 7.36, "b": 19.82, "gamma": 79.3}}}, "ground_state": {"method": "r²SCAN+U+rVV10", "program": "dft", "energy_above_hull_meV_per_atom": 0, "magnetic_order": "ferromagnetic", "kind_of_order_is_decided_in_this_method": false}, "notes_on_the_results": {"notes": ["In HSE06 the crystal and the slab may have their open shells in different states, so its band edges are less sure.", "In the slab's middle, the orbitals that have a U started from the crystal's own filling. Near its faces they went on from a thinner slab's, which had started from that too. The free atoms were slightly shaken. Some or all of the outer V ions ended in another filling than the crystal's. The outer ions' other fillings weren't searched, and one may lie lower.", "The remaining notes are on the crystal's structure and ground state.", "The magnetic order is undecided, since the lowest states are too close to rank with confidence.", "The gap depends on the order: in r²SCAN+U+rVV10 and on the same k-points, another state, with opposed spins and no net moment, has a gap that is 0.22 eV wider."]}, "run_times": {"this_property": ["The learned potential PET-OMat, first guess at the structure, which DFT may not use (28 atoms): 11 s on 4 vCPUs (AMD EPYC).", "The learned potential PET-OMat, screening and relaxations of candidate slabs, 4 runs: from 48 s (at most 96 atoms, 1 face) to 9.7 min (at most 200 atoms, 8 faces) on 16 vCPUs, summing to 17 min.", "r²SCAN+U+rVV10 relaxation in a fixed cell, 10 runs (spin-polarised): from 85 s (28 atoms, 32 k-points, 5 steps) to 21 min (56 atoms, 6 k-points, cell with vacuum, 5 steps) on 16 vCPUs, summing to 76 min.", "r²SCAN+U+rVV10 single point, 12 runs (spin-polarised): from 21 s (28 atoms, 32 k-points) to 12 min (84 atoms, 8 k-points, cell with vacuum) on 16 vCPUs, summing to 38 min.", "r²SCAN+U+rVV10 single point with band energies, 5 runs (spin-polarised): from 21 s (28 atoms, 18 k-points, bands at 1 k-point) to 21 min (84 atoms, 8 k-points, bands at 11 k-points, cell with vacuum) on 16 vCPUs, summing to 33 min.", "HSE06 single point with band energies (28 atoms, 18 k-points, bands at 2 k-points, spin-polarised): 2.0 min on 32 vCPUs (Intel Xeon).", "HSE06 single point (28 atoms, 9 k-points, spin-polarised, cell with vacuum): 2.5 h on 16 vCPUs (Intel Xeon).", "HSE06 single point (56 atoms, 3 k-points, spin-polarised, cell with vacuum): 4.5 h on 32 vCPUs (Intel Xeon).", "HSE06 single point, with its SCF unconverged (56 atoms, 3 k-points, spin-polarised, cell with vacuum): 20 min on 32 vCPUs (Intel Xeon).", "Together these used 240 vCPU-hours.", "These runs were for 4 cuts of its faces together."]}}